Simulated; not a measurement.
{"formula": "C26H26Br2O2P2", "space_group": "P-1", "property": "band gap", "method": {"name": "HSE06, without phonons or spin–orbit coupling, but for the values that name the coupling", "program": "dft", "known_error": "In our tests on crystals of molecules or rare-gas atoms, HSE06's gap was 2 to 4.6 eV narrower than our G₀W₀'s and 3.8 narrower than one measured band gap, though 0.3 above one edge of absorption."}, "notes": ["Coordinates of k are in the reciprocal axes of the conventional cell."], "caution": "The crystal's structure or ground state is in some doubt; see the notes after the results.", "values": {"band_gap_eV": 4.29, "gap_type": "direct", "valence_top_at": "zone-boundary point k = (0.5, −0.5, 0)", "conduction_bottom_at": "zone-boundary point k = (0.5, −0.5, 0)", "least_direct_gap_eV": 4.29, "band_gap_with_spin_orbit_eV": 4.22}, "structure": {"cell": {"a": 6.79, "b": 9.045, "c": 10.657, "alpha": 109.89, "beta": 92.91, "gamma": 98.29}, "sites": [["C", "2i", 0.0329, 0.3298, 0.3125], ["C", "2i", 0.0393, 0.5295, 0.6706], ["C", "2i", 0.0531, 0.0573, 0.5676], ["C", "2i", 0.0897, 0.7984, 0.6705], ["C", "2i", 0.1191, 0.2884, 0.8821], ["C", "2i", 0.1316, 0.1271, 0.8527], ["C", "2i", 0.2327, 0.4032, 0.9935], ["C", "2i", 0.2331, 0.5166, 0.6372], ["C", "2i", 0.2834, 0.7852, 0.6348], ["C", "2i", 0.2526, 0.0816, 0.9383], ["C", "2i", 0.354, 0.6439, 0.6183], ["C", "2i", 0.3582, 0.3579, 0.076], ["C", "2i", 0.3656, 0.1975, 0.0497], ["H", "2i", 0.0006, 0.172, 0.5954], ["H", "2i", 0.0199, 0.3236, 0.8187], ["H", "2i", 0.0606, 0.5696, 0.3188], ["H", "2i", 0.1831, 0.3193, 0.286], ["H", "2i", 0.2261, 0.5287, 0.0165], ["H", "2i", 0.2164, 0.0807, 0.5681], ["H", "2i", 0.3002, 0.9632, 0.2951], ["H", "2i", 0.2914, 0.4074, 0.6254], ["H", "2i", 0.2592, 0.9566, 0.9175], ["H", "2i", 0.3781, 0.8835, 0.6194], ["H", "2i", 0.4478, 0.4496, 0.1618], ["H", "2i", 0.5039, 0.6338, 0.5901], ["H", "2i", 0.5419, 0.8375, 0.8831], ["P", "2i", 0.0029, 0.9821, 0.7012], ["O", "2i", 0.228, 0.0562, 0.2943], ["Br", "2i", 0.4102, 0.7776, 0.3092]], "relaxed_in": "r²SCAN+rVV10", "starting_structure": "a measured one from the Crystallography Open Database"}, "ground_state": {"method": "r²SCAN+rVV10", "program": "dft", "energy_above_hull_meV_per_atom": 138, "band_gap_eV": 3.48, "magnetic_order": "none"}, "notes_on_the_results": {"notes": ["The gap with spin–orbit coupling is HSE06's, less the 0.07 eV that the coupling takes from the gap in r²SCAN on this structure.", "The remaining notes are on the crystal's structure and ground state.", "The crystal's relaxation moved far from the starting structure."]}, "run_times": {"this_property": ["HSE06 single point with band energies (58 atoms, 12 k-points, bands at 6 k-points): 24 s on 32 vCPUs (Intel Xeon).", "r²SCAN single point, 2 runs (58 atoms): 9 s (24 k-points) and 37 s (72 k-points) on 16 vCPUs.", "r²SCAN single point with band energies, 3 runs (58 atoms, 24 k-points): from 11 s (bands at 38 k-points) to 20 s (bands at 78 k-points) on 16 vCPUs, summing to 44 s.", "r²SCAN+SOC single point with band energies (58 atoms, 24 k-points, with a search for the band edges over many further k-points): 32 s on 16 vCPUs (Intel Xeon).", "Together these used 45 vCPU-minutes.", "Of these, the runs added for a study of the band edges with spin–orbit coupling (methods run: r²SCAN, r²SCAN+SOC) used 33 vCPU-minutes.", "A calculation may also rest on runs that weren't added for it."]}}